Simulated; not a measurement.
{"material": "TeO₂ on MgAl₂Se₄", "family": "stacked monolayers of unlike semiconductors", "design": {"first": "MgAl2Se4", "second": "TeO2"}, "what": "The band offsets of one monolayer on another. The barrier for an electron is the second sheet's conduction edge less the first's, and for a hole the first's valence edge less the second's. Where a sheet's two faces are of different elements, the one named last faces the other sheet. A polar sheet's free structure may be given either way up. No sheet's stability was tested. Structures are Cartesian, in Å.", "method": "Each free sheet is relaxed in r²SCAN+rVV10 within its structure type, after a rough relaxation in PBEsol. Its band edges against the vacuum are HSE06's, with r²SCAN's shift by spin–orbit coupling. A slightly strained common cell, relaxed in r²SCAN+rVV10, adds the dipole that joining makes. It stands for a twisted or incommensurate stack, on which the spacing and binding depend. The sheets' mixing of states and screening of each other are left out, as are excitons, and an alloy is one ordered cell. All is in VASP, without spin polarisation.", "check_against_measurements": {"summary": "No barrier for electrons was scored against a measurement in this family. Five between dichalcogenides of Mo, W or Pt were missed by 0.07 eV on average (Baranowski 2017, Li 2021, Catanzaro 2023, Zhao 2024, Zhang 2025). The one that was found for another sheet, from MoS₂ into BN, is converted from two measurements for holes that disagree (Xing 2020, Huberich 2026), and the calculation is 1.3 eV under their mean. The barrier for holes failed its check, mostly through doubtful measurements that it missed by up to 2.8 eV, as from WSe₂ into SnS₂ (Zribi 2019). It was 0.4 to 0.5 eV too small into BN from three dichalcogenides (Ulstrup 2019, Sushko 2020, Magorrian 2022), and 0.4 too large from MoSe₂ into PbI₂ (Xiao 2020). From WS₂ into GaS it is 0.97 eV, against 0.58 for stoichiometric GaS and 0.92 for a sulphur-poor film (Lu 2021). The least change below is a guess from those misses. No binding energy was checked.", "properties": {"barrier for electrons": {"bar": "unchecked", "least_change_taken_as_resolved": "0.6 eV"}}, "failed": {"barrier for holes": "an error in a change of 1.12 eV, against a bar of 0.35 and 1.07 for predicting no change, mostly through three doubtful measurements among nine"}}, "caution": "Some of these results are doubtful; see the notes after them.", "first": {"name": "MgAl2Se4", "formula": "MgAl2Se4", "structure_type": "octahedra between two planes of tetrahedra", "edges_against_the_facing_vacuum_eV": {"r2SCAN": {"valence": -5.153, "conduction": -3.225}, "HSE06": {"valence": -5.462, "conduction": -3.23}, "HSE06_with_spin_orbit_shift": {"valence": -5.329, "conduction": -3.228}}, "edges_in_this_cell's_zone": ["Γ", "Γ"], "gap_eV": 2.101, "least_direct_gap_eV": 2.101, "vacuum_rise_from_far_to_facing_side_eV": 0.0, "before_relaxing": {"symbols": ["Mg", "Se", "Se", "Al", "Al", "Se", "Se"], "cell": [[3.92225, 0.0, 0.0], [-1.961125, 3.396768, 0.0], [0.0, 0.0, 23.64387]], "positions": [[0.0, 0.0, 11.821935], [1.961125, 1.132256, 13.259772], [-0.0, 2.264512, 10.384098], [1.961125, 1.132256, 15.570261], [-0.0, 2.264512, 8.073609], [0.0, 0.0, 16.64387], [0.0, 0.0, 7.0]]}, "relaxed": {"symbols": ["Mg", "Se", "Se", "Al", "Al", "Se", "Se"], "cell": [[3.870182, 0.0, 0.0], [-1.935091, 3.351676, 0.0], [0.0, 0.0, 23.573022]], "positions": [[0.0, 0.0, 11.786511], [1.935091, 1.117225, 13.23052], [0.0, 2.234451, 10.342501], [1.935091, 1.117225, 15.516418], [0.0, 2.234451, 8.056604], [0.0, 0.0, 16.573022], [0.0, 0.0, 7.0]]}}, "second": {"name": "TeO2", "formula": "TeO2", "structure_type": "as in tellurite", "edges_against_the_facing_vacuum_eV": {"r2SCAN": {"valence": -6.157, "conduction": -3.107}, "HSE06": {"valence": -6.6, "conduction": -2.851}, "HSE06_with_spin_orbit_shift": {"valence": -6.601, "conduction": -2.936}}, "edges_in_this_cell's_zone": ["Γ", "Γ"], "gap_eV": 3.665, "least_direct_gap_eV": 3.665, "vacuum_rise_from_far_to_facing_side_eV": -0.0, "before_relaxing": {"symbols": ["Te", "Te", "O", "O", "O", "O", "O", "O", "Te", "Te", "O", "O"], "cell": [[5.464, 0.0, 0.0], [0.0, 5.607, 0.0], [0.0, 0.0, 18.18818]], "positions": [[5.324668, 4.923507, 10.516627], [0.139332, 0.683493, 7.671553], [4.715432, 4.608954, 8.769145], [4.250992, 3.285702, 11.18818], [0.748568, 0.998046, 9.419035], [3.945008, 0.482202, 11.18818], [1.518992, 5.124798, 7.0], [1.213008, 2.321298, 7.0], [2.871332, 2.120007, 10.516627], [2.592668, 3.486993, 7.671553], [1.983432, 3.801546, 9.419035], [3.480568, 1.805454, 8.769145]]}, "relaxed": {"symbols": ["Te", "Te", "O", "O", "O", "O", "O", "O", "Te", "Te", "O", "O"], "cell": [[5.192909, 0.0, 0.0], [0.0, 5.571095, 0.0], [0.0, 0.0, 17.974703]], "positions": [[5.083525, 4.874988, 10.424034], [0.109384, 0.696107, 7.550669], [4.474066, 4.613458, 8.643875], [4.180796, 3.175455, 10.974703], [0.718843, 0.957636, 9.330829], [3.608567, 0.389907, 10.974703], [1.584341, 5.181187, 7.0], [1.012113, 2.39564, 7.0], [2.705839, 2.08944, 10.424034], [2.48707, 3.481654, 7.550669], [1.877612, 3.743184, 9.330829], [3.315297, 1.827911, 8.643875]]}}, "alignment": "type I, with both carriers lowest in MgAl₂Se₄", "barriers_from_first_into_second_eV": {"electron": 0.333, "hole": 1.231}, "stack": {"principal_strains": [[0.0166, -0.02], [0.0212, -0.0158]], "spacing_A": 3.236, "rigid_binding_meV_per_A2": 12.98, "rise_of_second_sheet_by_the_dipole_eV": 0.041, "before_relaxing": {"symbols": ["Mg", "Se", "Se", "Al", "Al", "Se", "Se", "Mg", "Se", "Se", "Al", "Al", "Se", "Se", "Mg", "Se", "Se", "Al", "Al", "Se", "Se", "Mg", "Se", "Se", "Al", "Al", "Se", "Se", "Mg", "Se", "Se", "Al", "Al", "Se", "Se", "Mg", "Se", "Se", "Al", "Al", "Se", "Se", "Mg", "Se", "Se", "Al", "Al", "Se", "Se", "Mg", "Se", "Se", "Al", "Al", "Se", "Se", "Mg", "Se", "Se", "Al", "Al", "Se", "Se", "Te", "Te", "O", "O", "O", "O", "O", "O", "Te", "Te", "O", "O", "Te", "Te", "O", "O", "O", "O", "O", "O", "Te", "Te", "O", "O", "Te", "Te", "O", "O", "O", "O", "O", "O", "Te", "Te", "O", "O", "Te", "Te", "O", "O", "O", "O", "O", "O", "Te", "Te", "O", "O"], "cell": [[11.698442, 0.0, 0.0], [-6.164518, 9.942448, 0.0], [0.0, 0.0, 30.535725]], "positions": [[0.0, 0.0, 11.786511], [1.914707, 1.104716, 13.23052], [-0.070066, 2.209433, 10.342501], [1.914707, 1.104716, 15.516418], [-0.070066, 2.209433, 8.056604], [0.0, 0.0, 16.573022], [0.0, 0.0, 7.0], [-2.054839, 3.314149, 11.786511], [-0.140132, 4.418865, 13.23052], [-2.124905, 5.523583, 10.342501], [-0.140132, 4.418865, 15.516418], [-2.124905, 5.523583, 8.056604], [-2.054839, 3.314149, 16.573022], [-2.054839, 3.314149, 7.0], [-4.109678, 6.628299, 11.786511], [-2.194971, 7.733015, 13.23052], [-4.179744, 8.837732, 10.342501], [-2.194971, 7.733015, 15.516418], [-4.179744, 8.837732, 8.056604], [-4.109678, 6.628299, 16.573022], [-4.109678, 6.628299, 7.0], [3.899481, 0.0, 11.786511], [5.814188, 1.104716, 13.23052], [3.829415, 2.209433, 10.342501], [5.814188, 1.104716, 15.516418], [3.829415, 2.209433, 8.056604], [3.899481, 0.0, 16.573022], [3.899481, 0.0, 7.0], [1.844641, 3.314149, 11.786511], [3.759349, 4.418865, 13.23052], [1.774576, 5.523583, 10.342501], [3.759349, 4.418865, 15.516418], [1.774576, 5.523583, 8.056604], [1.844641, 3.314149, 16.573022], [1.844641, 3.314149, 7.0], [-0.210198, 6.628299, 11.786511], [1.70451, 7.733015, 13.23052], [-0.280264, 8.837732, 10.342501], [1.70451, 7.733015, 15.516418], [-0.280264, 8.837732, 8.056604], [-0.210198, 6.628299, 16.573022], [-0.210198, 6.628299, 7.0], [7.798961, 0.0, 11.786511], [9.713669, 1.104716, 13.23052], [7.728895, 2.209433, 10.342501], [9.713669, 1.104716, 15.516418], [7.728895, 2.209433, 8.056604], [7.798961, 0.0, 16.573022], [7.798961, 0.0, 7.0], [5.744122, 3.314149, 11.786511], [7.65883, 4.418865, 13.23052], [5.674056, 5.523583, 10.342501], [7.65883, 4.418865, 15.516418], [5.674056, 5.523583, 8.056604], [5.744122, 3.314149, 16.573022], [5.744122, 3.314149, 7.0], [3.689283, 6.628299, 11.786511], [5.60399, 7.733015, 13.23052], [3.619217, 8.837732, 10.342501], [5.60399, 7.733015, 15.516418], [3.619217, 8.837732, 8.056604], [3.689283, 6.628299, 16.573022], [3.689283, 6.628299, 7.0], [0.749798, 0.738796, 20.111691], [7.102904, 2.086816, 22.985056], [1.403806, 0.680445, 21.89185], [2.370214, 1.823235, 19.561022], [6.448896, 2.145168, 21.204896], [4.245794, 4.034947, 19.561022], [-2.557608, 8.733113, 23.535725], [5.482488, 1.002377, 23.535725], [4.178015, 2.086317, 20.111691], [3.674687, 0.739296, 22.985056], [4.06891, 0.214206, 21.204896], [3.783792, 2.611406, 21.89185], [7.9825, 3.224408, 20.111691], [2.637164, 4.572428, 22.985056], [8.636509, 3.166057, 21.89185], [-2.095526, 4.308847, 19.561022], [1.983156, 4.63078, 21.204896], [-0.219946, 6.520559, 19.561022], [10.839611, 1.276277, 23.535725], [1.016748, 3.487989, 23.535725], [-0.287725, 4.571929, 20.111691], [-0.791053, 3.224908, 22.985056], [-0.39683, 2.699818, 21.204896], [-0.681947, 5.097018, 21.89185], [-0.94898, 8.195632, 20.111691], [5.404126, 9.543652, 22.985056], [-0.294971, 8.137281, 21.89185], [0.671436, 9.280071, 19.561022], [4.750119, 9.602004, 21.204896], [8.711534, 1.549335, 19.561022], [1.908132, 6.247501, 23.535725], [3.783711, 8.459213, 23.535725], [2.479238, 9.543153, 20.111691], [1.97591, 8.196132, 22.985056], [2.370132, 7.671042, 21.204896], [2.085015, 10.068242, 21.89185], [3.51676, 5.71002, 20.111691], [-1.828576, 7.05804, 22.985056], [4.170769, 5.651669, 21.89185], [5.137176, 6.794459, 19.561022], [-2.482584, 7.116392, 21.204896], [-4.685686, 9.006171, 19.561022], [6.373872, 3.761889, 23.535725], [8.249451, 5.973601, 23.535725], [6.944978, 7.057541, 20.111691], [6.44165, 5.71052, 22.985056], [6.835872, 5.18543, 21.204896], [6.550755, 7.58263, 21.89185]]}, "relaxed": {"symbols": ["Mg", "Se", "Se", "Al", "Al", "Se", "Se", "Mg", "Se", "Se", "Al", "Al", "Se", "Se", "Mg", "Se", "Se", "Al", "Al", "Se", "Se", "Mg", "Se", "Se", "Al", "Al", "Se", "Se", "Mg", "Se", "Se", "Al", "Al", "Se", "Se", "Mg", "Se", "Se", "Al", "Al", "Se", "Se", "Mg", "Se", "Se", "Al", "Al", "Se", "Se", "Mg", "Se", "Se", "Al", "Al", "Se", "Se", "Mg", "Se", "Se", "Al", "Al", "Se", "Se", "Te", "Te", "O", "O", "O", "O", "O", "O", "Te", "Te", "O", "O", "Te", "Te", "O", "O", "O", "O", "O", "O", "Te", "Te", "O", "O", "Te", "Te", "O", "O", "O", "O", "O", "O", "Te", "Te", "O", "O", "Te", "Te", "O", "O", "O", "O", "O", "O", "Te", "Te", "O", "O"], "cell": [[11.698442, 0.0, 0.0], [-6.164518, 9.942448, 0.0], [0.0, 0.0, 30.760082]], "positions": [[0.002236, -0.001432, 11.792623], [1.943804, 1.090425, 13.244633], [-0.093774, 2.221564, 10.341297], [1.917624, 1.109225, 15.532813], [-0.071878, 2.212034, 8.056216], [-0.023909, 0.01224, 16.581503], [0.016771, -0.009531, 7.000192], [-2.037554, 3.312625, 11.783983], [-0.112795, 4.408489, 13.22619], [-2.155233, 5.537816, 10.344261], [-0.139706, 4.417898, 15.510054], [-2.126688, 5.524293, 8.059475], [-2.066824, 3.317618, 16.570985], [-2.038784, 3.305635, 7.000965], [-4.109275, 6.64149, 11.784837], [-2.166529, 7.716856, 13.232147], [-4.211609, 8.85522, 10.341574], [-2.186762, 7.733111, 15.516843], [-4.180758, 8.838063, 8.055225], [-4.122344, 6.632304, 16.577496], [-4.093514, 6.618875, 7.001037], [3.888772, -0.007674, 11.785047], [5.840226, 1.085214, 13.231873], [3.799645, 2.225308, 10.345879], [5.819536, 1.103114, 15.517837], [3.827816, 2.211583, 8.060502], [3.888575, 0.008641, 16.592498], [3.915816, -0.009309, 7.001041], [1.834102, 3.311426, 11.797623], [3.784961, 4.404245, 13.238583], [1.752555, 5.535458, 10.343504], [3.759342, 4.414744, 15.525277], [1.770846, 5.525429, 8.058804], [1.82087, 3.33317, 16.589868], [1.86082, 3.306836, 7.001038], [-0.206394, 6.626307, 11.775237], [1.728238, 7.714286, 13.226147], [-0.308482, 8.855701, 10.344185], [1.70195, 7.734259, 15.51017], [-0.282026, 8.838444, 8.059478], [-0.227241, 6.638958, 16.558964], [-0.193986, 6.61893, 7.000638], [7.80924, -0.014828, 11.784387], [9.742828, 1.08831, 13.226899], [7.701491, 2.224402, 10.346023], [9.711079, 1.106432, 15.511862], [7.726424, 2.210547, 8.061726], [7.789838, 0.006488, 16.569535], [7.814488, -0.009644, 7.000895], [5.740485, 3.315923, 11.786986], [7.687961, 4.407372, 13.229687], [5.644747, 5.540111, 10.345818], [7.664834, 4.408738, 15.514476], [5.671164, 5.5233, 8.060468], [5.734211, 3.318898, 16.587365], [5.760115, 3.305033, 7.0], [3.685601, 6.638309, 11.796736], [5.630361, 7.715885, 13.243217], [3.596173, 8.851224, 10.34118], [5.603744, 7.730409, 15.530185], [3.615842, 8.837564, 8.056209], [3.661577, 6.638341, 16.577056], [3.703802, 6.61807, 7.001076], [0.74804, 0.736821, 20.344813], [7.103221, 2.088914, 23.212292], [1.409836, 0.643623, 22.124731], [2.357899, 1.816606, 19.805048], [6.4439, 2.181231, 21.430434], [4.244716, 4.023745, 19.801685], [-2.560947, 8.74774, 23.758986], [5.495679, 1.007793, 23.755976], [4.178803, 2.085447, 20.343506], [3.676995, 0.738298, 23.211525], [4.102767, 0.223586, 21.429499], [3.754505, 2.596102, 22.123745], [7.981483, 3.227183, 20.347017], [2.635074, 4.574332, 23.212788], [8.640942, 3.129989, 22.127311], [-2.117629, 4.328202, 19.830117], [1.974224, 4.664495, 21.432838], [-0.203563, 6.504216, 19.846872], [10.837109, 1.289297, 23.757117], [1.030629, 3.49264, 23.75911], [-0.287722, 4.570224, 20.355917], [-0.790301, 3.225814, 23.217316], [-0.367038, 2.71214, 21.435439], [-0.710097, 5.079192, 22.138547], [-0.954742, 8.193321, 20.356046], [5.403829, 9.545612, 23.212758], [-0.291895, 8.1072, 22.135463], [0.648814, 9.275608, 19.815432], [4.743727, 9.636039, 21.431078], [8.719644, 1.53834, 19.805154], [1.905407, 6.261882, 23.757663], [3.7972, 8.464533, 23.75676], [2.475417, 9.542396, 20.344599], [1.977903, 8.196847, 23.213194], [2.401426, 7.68376, 21.431723], [8.219694, 0.112673, 22.125059], [3.515272, 5.712753, 20.345877], [-1.827263, 7.060371, 23.219543], [4.175492, 5.616764, 22.125321], [5.128187, 6.792244, 19.805949], [-2.487478, 7.152465, 21.439708], [-4.67681, 8.992636, 19.805451], [6.370838, 3.773936, 23.760082], [-3.435335, 5.978918, 23.758252], [6.948184, 7.05745, 20.352806], [6.443069, 5.708673, 23.215858], [6.865395, 5.191982, 21.436194], [6.51728, 7.567606, 22.132632]]}}, "notes_on_the_results": {"warnings": ["One barrier is too near zero for this method to settle the type of alignment."]}, "run_times": ["r²SCAN+rVV10 relaxation of a free sheet in VASP, on 8×8 k-points (7 atoms): 272 s on 16 vCPUs (AMD EPYC).", "r²SCAN and HSE06 bands of a free sheet in VASP, on 12×12 k-points (7 atoms): 394 s on 16 vCPUs (AMD EPYC).", "r²SCAN bands of a free sheet with spin–orbit coupling in VASP, on 24×24 k-points (7 atoms): 183 s on 16 vCPUs (AMD EPYC).", "r²SCAN+rVV10 relaxation of a free sheet in VASP, on 6×6 k-points (12 atoms): 1,991 s on 16 vCPUs (AMD EPYC).", "r²SCAN and HSE06 bands of a free sheet in VASP, on 10×8 k-points (12 atoms): 600 s on 60 vCPUs (AMD EPYC).", "r²SCAN bands of a free sheet with spin–orbit coupling in VASP, on 10×8 k-points (12 atoms): 339 s on 60 vCPUs (AMD EPYC).", "r²SCAN+rVV10 search for the stack's spacing in VASP, on 2×2 k-points (111 atoms): 1,086 s on 60 vCPUs (Intel Xeon).", "r²SCAN+rVV10 relaxation of the stack in VASP, on 2×2 k-points (111 atoms): 1,878 s on 60 vCPUs (AMD EPYC).", "r²SCAN+rVV10 energy and dipole of the stack in VASP, on 2×2 k-points (111 atoms): 486 s on 60 vCPUs (AMD EPYC).", "r²SCAN+rVV10 energy and dipole of the stack's lower sheet in VASP, on 2×2 k-points (63 atoms): 850 s on 60 vCPUs (Intel Xeon).", "r²SCAN+rVV10 energy and dipole of the stack's upper sheet in VASP, on 2×2 k-points (48 atoms): 587 s on 60 vCPUs (AMD EPYC)."]}